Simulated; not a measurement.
{"subject": "Diffusion of one W adatom on Cu(100)", "series": ["Adatoms on Cu(100), in which the adatom changes", "W adatoms on metals' fcc (100) faces, in which the substrate's metal changes"], "substrate": "The cell has Cu₈₀ and one adatom, in 10.07 × 10.07 Å at 90°, and is 22.6 Å high. It was cut from the fcc crystal (a = 3.561 Å in r²SCAN+rVV10), with close-packed rows along x, and its lowest 32 atoms are held. The clean slab was relaxed in each semilocal method, also from one random shake, which found nothing lower by over 0.02 eV. No other reconstruction was tried, whatever the real face does.", "method": {"r²SCAN+rVV10": "Plane-wave PAW in the DFT code, with a cutoff of 450 eV (the middle of a smooth one), 3 × 3 k-points centred on Γ, Gaussian smearing of 0.15 eV extrapolated to zero, and a dipole correction. Spin is collinear, with a free moment. Each site and saddle is converged to 0.03 eV/Å on DFT's own forces, and each saddle's DFT curvature along its path is negative or nearly zero, unless a doubt says otherwise. Forces had an SCF tolerance of 1e-6 eV an atom, which is looser than the default. Each energy had the default, and the program's search for lower electronic states.", "PBEsol": "Converged in the same way at its own lattice constant (+0.1%), with a cutoff of 420 eV. Its points began at r²SCAN+rVV10's, and it had no search of its own for other sites or paths.", "RPBE": "Converged in the same way at its own lattice constant (+3.2%), with a cutoff of 420 eV. Its points began at r²SCAN+rVV10's, and it had no search of its own for other sites or paths.", "search": "The learned potential PET-MAD-S v1.6.0 and then PET-OMat-S v1.0.0, corrected to this case's 26 r²SCAN+rVV10 points, proposed the structures. From 5 unlike places it found 1 site and traced 1 path between sites, and 2 exchanges with one surface atom, of which DFT followed the lowest if it came within about 0.6 eV of the hops. Every energy here is DFT's, but which sites a saddle joins, and the stability of each point in other directions, rest on that corrected potential.", "left_out": "The energies have no zero-point or thermal part, and no spin–orbit coupling. The cell is neutral, and the surface has no defects but those named."}, "known_errors": ["Against 87 measured barriers on flat faces, mostly of metals, r²SCAN+rVV10's median error is 26% (0.08 eV), more often too high than too low, which misses our mark of 20%. Between cases that share an adatom or a substrate and differ by over 0.1 eV, it has the right order in 169 of 186 pairs, with a mean error of 47% of the mean difference. The measurements have errors too, and those of different laboratories sometimes differ severalfold. On the 67 that all three have, the median errors are 25% in r²SCAN+rVV10, 26% in PBEsol and 19% in RPBE.", "Against 26 measured adsorption energies of metal atoms, nearly all on metals, r²SCAN+rVV10's median error is 26% (0.53 eV; always guessing the measured median gives 15%), and it binds too strongly in 21. That misses our mark of 10%.", "A harder search from other starts, begun on another potential, was made for 24 random cases of this sort. It changed none of 31 barriers by over 0.03 eV, and 2 more had a value in only one of the searches. Rearranged structures are only met by chance, and it met one over 0.1 eV below the usual search's lowest in 1 of those cases. In one its lowest site was 1.6 eV (20%) higher.", "In 15 random cases on flat metals, two more layers with a finer k-mesh and more vacuum changed barriers by a mean of 0.01 eV (2% of their mean size) and at most 0.03 eV, and adsorption energies by a mean of 0.04 eV (1% or less of their mean size) and at most 0.14 eV. In 1 case the larger cell gave no barrier. In one more the two cells' lowest sites were unlike structures, 2.8 eV apart.", "In 11 random cases on flat metals, a wider cell changed barriers by a mean of 0.01 eV (3% of their mean size) and at most 0.07 eV, and adsorption energies by a mean of 0.04 eV (1% of their mean size) and at most 0.11 eV. In one more the two cells' lowest sites were unlike structures, 1.1 eV apart."], "meanings": "An adsorption energy is from the clean slab and the free atom, and is negative where the atom binds. A barrier for hopping is the highest saddle on the lowest route that was found from the adatom's lowest site to a copy of it, less that site's energy. A structure counts as rearranged, and not as a site, if an atom of the slab has left its place, or if the adatom lies over 2 Å below where it would touch the slab from above (by covalent radii). In an exchange the adatom takes a surface atom's place, and that atom becomes the adatom. Its barrier also counts from the lowest site.", "energies_eV": {"barrier for hopping, in the easiest direction": {"r²SCAN+rVV10": 0.665, "PBEsol": 0.848, "RPBE": 0.662}, "barrier for exchange with a surface atom": {"r²SCAN+rVV10": 0.7, "PBEsol": 0.527, "RPBE": 0.501}, "adsorption energy": {"r²SCAN+rVV10": -3.526, "PBEsol": -4.151, "RPBE": -2.975}, "energy after an exchange, from the adatom's lowest site": {"r²SCAN+rVV10": -1.316}}, "agreement_between_methods": ["The barrier for hopping spans 0.186 eV among these 3 methods, or 26% of their mean size.", "The adsorption energy spans 1.176 eV among these 3 methods, or 33% of their mean size.", "Of the easiest hop and exchange, the easiest hop is lower in r²SCAN+rVV10, while exchange is lower in PBEsol and RPBE.", "They agree on the sign of each energy that more than one of them gives."], "rates_per_second": {"about": "At 25, 100, 250 and 400 °C, for crossing one copy of that saddle from the site that its barrier counts from, by transition-state theory with no tunnelling or recrossing. Every method takes r²SCAN+rVV10's prefactors, which treat the adatom alone, on a held slab, as a quantum harmonic oscillator. The prefactors haven't been checked against measurements, and an error of 0.1 eV in a barrier changes a rate 49-fold at 25 °C and 5.6-fold at 400 °C.", "hopping, in the easiest direction": {"prefactor": "2.5e12, 2.5e12, 2.5e12, 2.4e12 (from vibrations of 2.4, 2.4 and 3.1 THz at the site, and 2.3 and 3.3 THz across the saddle)", "r²SCAN+rVV10": "1.4e1, 2.6e3, 9.6e5, 2.6e7", "PBEsol": "1.1e-2, 8.7e0, 1.7e4, 1.1e6", "RPBE": "1.6e1, 2.8e3, 1.0e6, 2.7e7", "fastest_over_slowest": "1.4e3, 3.3e2, 62, 25"}, "exchange with a surface atom": {"prefactor": "2.5e12, 2.5e12, 2.5e12, 2.4e12 (assumed to be that for hopping in the easiest direction, so these rates may be tenfold off or more)", "r²SCAN+rVV10": "3.6e0, 8.6e2, 4.4e5, 1.4e7", "PBEsol": "3.0e3, 1.9e5, 2.1e7, 2.8e8", "RPBE": "8.4e3, 4.2e5, 3.7e7, 4.3e8", "fastest_over_slowest": "2.3e3, 4.9e2, 83, 31"}}, "routes_in_r²SCAN+rVV10": {"barrier for hopping, in the easiest direction": "Routes of this height span the whole plane. On the corrected potential one of them has 1 move, of 2.5 Å, and advances by (2.5, 0.0) Å.", "barrier for exchange with a surface atom": "On the corrected potential the Cu atom that is pushed out ends 3.7 Å from where the adatom was."}, "sites_and_saddles_in_r²SCAN+rVV10": {"lowest site": {"place": "a fourfold hollow", "nearest_neighbours_A": "4 Cu at 2.50", "height_over_the_clean_slab's_outermost_atom_A": 1.74, "most_displaced_atom_of_the_slab": "Cu, by 0.07 Å", "adatom's_Bader_charge_e": 0.25, "adatom's_Hirshfeld_moment_muB": 3.3, "cell's_moment_muB": 4.0, "change_in_the_work_function_eV": -0.31, "atoms_around_the_adatom_A": "W 0.00 0.00 0.00; Cu -1.30 1.30 -1.69; Cu -1.30 -1.30 -1.69; Cu 1.30 1.30 -1.69; Cu 1.30 -1.30 -1.69; Cu 0.00 0.00 -3.46"}, "saddle of the hop": {"energy_over_the_lowest_site_eV": 0.665, "place": "a bridge", "nearest_neighbours_A": "2 Cu at 2.41", "height_over_the_clean_slab's_outermost_atom_A": 1.89, "most_displaced_atom_of_the_slab": "Cu, by 0.14 Å", "adatom's_Bader_charge_e": 0.23, "adatom's_Hirshfeld_moment_muB": 3.87, "cell's_moment_muB": 4.38, "change_in_the_work_function_eV": -0.35, "adatom's_rough_share_of_the_motion_along_the_path": 0.91, "atoms_around_the_adatom_A": "W 0.00 0.00 0.00; Cu -1.35 0.00 -2.00; Cu 1.35 0.00 -2.00; Cu -1.25 2.46 -1.82; Cu -1.25 -2.46 -1.82; Cu 1.25 -2.46 -1.82; Cu 1.25 2.46 -1.82; Cu 0.00 -1.27 -3.66; Cu 0.00 1.27 -3.66"}, "saddle of the exchange": {"energy_over_the_lowest_site_eV": 0.7, "nearest_neighbours_A": "2 Cu at 2.38, 1 Cu at 2.39, 1 Cu at 2.54, 1 Cu at 2.84", "height_over_the_clean_slab's_outermost_atom_A": 1.2, "most_displaced_atom_of_the_slab": "Cu, by 1.33 Å, with its neighbours 2 Cu at 2.26, 1 W at 2.39, 2 Cu at 2.53 Å", "adatom's_Bader_charge_e": 0.39, "adatom's_Hirshfeld_moment_muB": 2.44, "cell's_moment_muB": 3.0, "change_in_the_work_function_eV": -0.04, "adatom's_rough_share_of_the_motion_along_the_path": 0.29, "atoms_around_the_adatom_A": "W 0.00 0.00 0.00; Cu -1.02 1.78 -1.22; Cu 1.78 -1.02 -1.22; Cu -1.67 -1.67 -0.42; Cu 1.60 1.60 -1.15; Cu 0.30 0.30 -2.81; Cu -2.18 0.36 -2.88; Cu 0.36 -2.18 -2.88; Cu -0.78 -3.60 -1.19; Cu -3.60 -0.78 -1.19; Cu -3.47 1.68 -1.21; Cu 1.68 -3.47 -1.21; Cu 2.85 0.35 -2.95; Cu 0.35 2.85 -2.96; Cu -2.13 -2.13 -2.86"}, "end of the exchange": {"energy_over_the_lowest_site_eV": -1.316, "nearest_neighbours_A": "1 Cu at 2.46, 2 Cu at 2.54, 2 Cu at 2.58, 4 Cu at 2.59", "height_over_the_clean_slab's_outermost_atom_A": 0.14, "most_displaced_atom_of_the_slab": "Cu, by 2.53 Å, with its neighbours 1 Cu at 2.41, 2 Cu at 2.44, 1 W at 2.46 Å", "place": "in the place of the atom that it pushed out", "adatom's_Bader_charge_e": 0.53, "adatom's_Hirshfeld_moment_muB": 1.28, "cell's_moment_muB": 1.93, "change_in_the_work_function_eV": -0.08, "atoms_around_the_adatom_A": "W 0.00 0.00 0.00; Cu -1.34 -1.34 1.57; Cu -0.02 2.54 -0.13; Cu 2.54 -0.03 -0.13; Cu -1.29 1.23 -1.86; Cu 1.24 -1.29 -1.86; Cu 1.25 1.25 -1.89; Cu -2.59 -0.02 -0.06; Cu -0.02 -2.59 -0.06; Cu -1.27 -1.28 -1.87; Cu 2.47 2.46 -0.12; Cu -2.52 2.48 -0.11; Cu 2.48 -2.52 -0.11; Cu -2.56 -2.57 -0.11; Cu -0.02 -0.02 -3.66"}}, "clean_surface": {"work_function_eV": {"r²SCAN+rVV10": 4.6, "PBEsol": 4.63, "RPBE": 4.31}, "top_layer's_d_band_centre_from_the_Fermi_level_eV": {"r²SCAN+rVV10": {"Cu": -2.51}}}, "free_atom": {"moment_muB": {"r²SCAN+rVV10": 6.0, "PBEsol": 6.0, "RPBE": 6.0}, "note": "Each is that method's lowest state, while the real atom has 4 unpaired electrons (by ASE's table)."}, "notes_on_the_results": {"doubts": ["The methods give the adatom unlike spins at its lowest site, with 3.3 μB in r²SCAN+rVV10, 2.0 μB in PBEsol and 3.1 μB in RPBE."]}, "run_times": ["r²SCAN+rVV10 relaxation of a bulk metal in the DFT code (1 atoms): 8 s on 8 vCPUs (AMD EPYC).", "r²SCAN+rVV10 relaxation of a clean slab (80 atoms): 375 s on 16 vCPUs (AMD EPYC).", "search for sites and paths on the learned potential PET-MAD-S v1.6.0 (81 atoms): 146 s on 8 vCPUs (AMD EPYC).", "r²SCAN+rVV10 single points that steer the search in the DFT code, 7 runs (81 atoms): 93 to 211 s each on 16 vCPUs (AMD EPYC).", "search for sites and paths on the learned potential PET-OMat-S v1.0.0, corrected to the DFT points so far, 4 runs (81 atoms): 111 to 505 s each on 8 vCPUs (AMD EPYC, Intel Xeon).", "r²SCAN+rVV10 points that settle a minimum, and its search for lower states, in the DFT code, 2 runs (81 atoms): 313 to 713 s each on 16 vCPUs (AMD EPYC).", "r²SCAN+rVV10 points that settle a saddle, and its search for lower states, in the DFT code, 2 runs (81 atoms): 454 to 524 s each on 16 vCPUs (AMD EPYC).", "r²SCAN+rVV10 single point of a clean slab, with the search for lower states, in the DFT code (80 atoms): 395 s on 16 vCPUs (AMD EPYC).", "r²SCAN+rVV10 states of a free atom in the DFT code (1 atoms): 31 s on 8 vCPUs (AMD EPYC).", "r²SCAN+rVV10 single points for the adatom's vibrations in the DFT code, 2 runs (81 atoms): 445 to 457 s each on 16 vCPUs (AMD EPYC).", "PBEsol relaxation of a bulk metal in the DFT code (1 atoms): 7 s on 8 vCPUs (AMD EPYC).", "PBEsol relaxation of a clean slab, 2 runs (80 atoms): 21 to 191 s each on 16 vCPUs (AMD EPYC).", "PBEsol single point of a clean slab, with the search for lower states, in the DFT code (80 atoms): 195 s on 16 vCPUs (AMD EPYC).", "PBEsol states of a free atom in the DFT code (1 atoms): 13 s on 8 vCPUs (AMD EPYC).", "PBEsol points that settle a minimum, and its search for lower states, in the DFT code (81 atoms): 443 s on 16 vCPUs (AMD EPYC).", "PBEsol points that settle a saddle, and its search for lower states, in the DFT code, 2 runs (81 atoms): 350 to 380 s each on 16 vCPUs (AMD EPYC).", "RPBE relaxation of a bulk metal in the DFT code (1 atoms): 6 s on 8 vCPUs (AMD EPYC).", "RPBE relaxation of a clean slab, 2 runs (80 atoms): 19 to 221 s each on 16 vCPUs (AMD EPYC).", "RPBE single point of a clean slab, with the search for lower states, in the DFT code (80 atoms): 235 s on 16 vCPUs (AMD EPYC).", "RPBE states of a free atom in the DFT code (1 atoms): 13 s on 8 vCPUs (AMD EPYC).", "RPBE points that settle a minimum, and its search for lower states, in the DFT code (81 atoms): 796 s on 16 vCPUs (AMD EPYC).", "RPBE points that settle a saddle, and its search for lower states, in the DFT code, 2 runs (81 atoms): 337 to 367 s each on 16 vCPUs (AMD EPYC)."]}